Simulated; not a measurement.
{"formula": "OsB2", "space_group": "P6_3/mmc", "property": "Mössbauer parameters", "of": {"nucleus": "189Os"}, "method": {"name": "r²SCAN", "program": "dft", "known_error": "These runs use's own PAW data, which differ from the ground state's."}, "notes": ["The parameters are for atoms at rest. Velocities are for the γ ray of 36.2 keV. The coupling is eQVzz, for the ground level's tabulated quadrupole moment Q of +860 mb (Stone, IAEA, INDC(NDS)-0833, 2021).", "The isomer shift is against a source of ¹⁸⁹Ir, from the density at the nucleus by a straight line that is fitted to the measured shifts of 5 sites. So few sites, none of them in an alloy, make the known error itself unsure, and three of them are complex ions, which we calculated in salts of our own choice. We haven't compared this nucleus's calculated couplings with measured ones.", "Spin–orbit coupling is left out, which can move the gradients at and beside Os. In our tests it moved some heavy elements' by next to nothing, and Bi's in Bi₂Se₃ by over half."], "values": {"sites": {"Os": {"isomer_shift_mm_per_s": 0.41, "quadrupole_coupling_mm_per_s": -16.21, "Vzz_1e21_V_per_m2": -22.8, "asymmetry": 0, "Vzz_axis": "along c (towards a neighbouring B)"}}}, "structure": {"cell": {"a": 2.931, "c": 7.29}, "sites": [["Os", "2c", "1/3", "2/3", 0.25], ["B", "4f", "1/3", "2/3", 0.5531]], "relaxed_in": "r²SCAN", "starting_structure": "a calculated one from the Materials Cloud three-dimensional crystals database, as copied in the data set Massive Atomic Diversity"}, "ground_state": {"method": "r²SCAN", "program": "dft", "energy_above_hull_meV_per_atom": 13, "magnetic_order": "none"}, "notes_on_the_results": {"notes": ["By Löwdin's projections in the DFT code, Os's d orbitals hold 6.77 electrons, and dxy + dx²−y² − (dxz + dyz)/2 − dz² is +0.26, with z along the axis of Vzz. These counts move charge from anions to cations, so they compare only between sites with like neighbours, and to about 0.03 electron. A positive imbalance makes Vzz more positive, but uneven p orbitals, which aren't counted, often outweigh it.", "The remaining notes are on the crystal's structure and ground state.", "The crystal lies 13 meV per atom above another structure of this formula, a measured one (COD 1510804) in space group Pmmn."]}, "run_times": {"this_property": ["r²SCAN single point with electric field gradients (6 atoms, 8,624 k-points): 12 s on 4 vCPUs (Intel Xeon).", "r²SCAN single point with electric field gradients on a coarser k-mesh as a check (6 atoms, 4,356 k-points): 21 s on 4 vCPUs (Intel Xeon).", "r²SCAN single point (6 atoms, 2,023 k-points): 9 s on 4 vCPUs (AMD EPYC).", "Together these used 2.8 vCPU-minutes."]}}